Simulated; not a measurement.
{"formula": "Ba2MgSb2", "space_group": "Cmc2_1", "property": "spin–orbit splittings at the band edges", "method": {"name": "r²SCAN with spin–orbit coupling", "program": "dft", "known_error": "In our tests on 11 semiconductors with no atom heavier than tellurium, r²SCAN's split-off energies were typically 5% under the measured ones (in Carrier and Wei, arXiv:cond-mat/0403409), while its gaps are usually too narrow, and its spin splittings have had only one test against measurement (Sakano et al., arXiv:1205.3005)."}, "notes": ["The bands, and so the gap, were made self-consistent with spin–orbit coupling, with no atom moved.", "Coordinates of k are in the reciprocal axes of the conventional cell.", "The remaining notes are on the crystal's structure and ground state.", "Without spin–orbit coupling, a narrow gap in r²SCAN+rVV10 of a compound of Sb, Te, Hg or Tl can be too wide as well as too narrow.", "With spin–orbit coupling a gap in r²SCAN+rVV10 is usually too narrow, so it needn't be nearer the real one than the gap without."], "structure": {"cell": {"a": 4.901, "b": 18.34, "c": 8.477}, "sites": [["Ba", "4a", 0, 0.0351, 0], ["Ba", "4a", 0, 0.2049, 0.3244], ["Mg", "4a", 0, 0.408, 0.1448], ["Sb", "4a", 0, 0.1673, 0.7211], ["Sb", "4a", 0, 0.4393, 0.7956]], "relaxed_in": "r²SCAN+rVV10", "starting_structure": "a calculated one from the Open Quantum Materials Database"}, "values": {"r²SCAN_gap_without_the_coupling_eV": 1.01, "r²SCAN_gap_with_the_coupling_eV": 0.87, "valence_top_at": "near k = (0.01, 0.01, 0)", "conduction_bottom_at": "zone-boundary point k = (0, 1, 0)", "valence_split_off_energy_eV": 0.42, "valence_spin_splitting_meV": 8, "valence_spin_splitting_coefficient_α_eV_Å": 0.28, "conduction_spin_splitting_meV": 0, "conduction_spin_splitting_coefficient_α_eV_Å": 0.15}, "ground_state": {"method": "r²SCAN+rVV10", "program": "dft", "energy_above_hull_meV_per_atom": 5, "magnetic_order": "none"}, "notes_on_the_results": {"notes": ["Without the coupling, the valence edge at Γ has three levels within 137 meV. With it, the second pair of levels there lies 124 meV lower than the first, and the third 493 meV lower. That fits one threefold level which the crystal field has split, with a split-off energy of 418 meV, though the levels' orbitals weren't examined.", "Without the coupling, the conduction edge isn't a threefold level that lies clear of the other bands, so it gets no split-off energy.", "Spins at the valence edge: the band's two branches lie 7.6 meV apart. The edge lies 0.014 Å⁻¹ from Γ, where time reversal makes them meet, and under 1 meV higher than the band there. Near Γ they part by 2αk, with a linear coefficient α of 0.28 eV Å along [1 0 0], 0.16 along [0 1 0], and next to nothing at right angles to both. The spins mix Rashba's pattern with Dresselhaus's. Their component along any one axis makes up at most 88% of their squared length, with each direction of k weighted by its splitting squared. But the spin–orbit field that splits the branches keeps less to one axis than the spins do, since they follow it more fully along some axes than along others. The field's share, which is the largest α² over the sum of α² along α's three principal axes, is 76%, and counts as the overall share. Rashba's pattern makes up 18% of the spins' squared length, with the same weights.", "Spins at the conduction edge: the band's two branches lie within 1 meV of each other. Near the zone-boundary point k = (0, 1, 0) they part by 2αk, with a linear coefficient α of 0.15 eV Å along [1 0 0] and next to nothing across it. The spins keep mostly to one axis, along [0 1 0]. Their component along it makes up 96% of their squared length, with each direction of k weighted by its splitting squared. Rashba's pattern makes up 68% of the spins' squared length, with the same weights.", "The remaining notes are on the crystal's structure and ground state.", "The crystal lies 5 meV per atom above another structure of this formula, one built by analogy with a form of Ba₂ZnSb₂, in space group Ibam."]}, "run_times": {"this_property": ["r²SCAN single point, 2 runs (10 atoms): 11 s (24 k-points) and 29 s (144 k-points) on 4 vCPUs (AMD EPYC).", "r²SCAN single point with band energies, 3 runs (10 atoms, 24 k-points): from 17 s (bands at 8 k-points) to 34 s (bands at 47 k-points) on 4 vCPUs (AMD EPYC), summing to 71 s.", "r²SCAN+SOC single point with band energies (10 atoms, 24 k-points, with a search for the band edges over many further k-points): 71 s on 16 vCPUs (AMD EPYC).", "Together these used 26 vCPU-minutes."]}}